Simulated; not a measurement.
{"formula": "Ba4Ir6O19", "space_group": "I23", "property": "altermagnetism and spin splitting", "method": {"name": "r²SCAN", "program": "dft", "known_error": "Its classing of a given order agreed with a second analysis for all 137 antiferromagnets in our tests, so it is as sure as the calculated order and structure."}, "notes": ["These values belong to the calculated collinear order, which may well not be the real one, and another order would have others.", "In the calculated order, spins are opposed in half of the Ir–Ir pairs at 3.01 Å and in all at 3.55 Å. The real crystal's pattern can be another.", "The values leave out spin–orbit coupling.", "The remaining notes are on the crystal's structure and ground state.", "Without a U, r²SCAN can turn an insulating oxide or halide with moments into a metal.", "The magnetic orders were compared without spin–orbit coupling, which is strong on Ir, and can change which is lowest.", "r²SCAN can give a metal moments that are too large, or that the real one lacks, and can choose the wrong order."], "caution": "The crystal's structure or ground state is in some doubt; see the notes after the results.", "structure": {"cell": {"a": 9.435}, "sites": [["Ba", "8c", 0.1544, 0.1544, 0.1544], ["Ir", "12e", 0.1597, 0.5, 0], ["O", "2a", 0, 0, 0], ["O", "12d", 0.3634, 0, 0], ["O", "24f", 0.0093, 0.2963, 0.6533]], "relaxed_in": "r²SCAN", "starting_structure": "a guess, made by putting other elements into another crystal's structure, and relaxing or resizing it with learned potentials"}, "values": {"is_altermagnet": false, "largest_spin_moment_within_a_sphere_μB": 0.43}, "ground_state": {"method": "r²SCAN", "program": "dft", "energy_above_hull_meV_per_atom": 0, "magnetic_order": "antiferromagnetic"}, "notes_on_the_results": {"notes": ["It isn't an altermagnet, since a translation takes one spin's atoms to the other's, which makes the two spins' bands the same at every k-point. None of the orders that were searched is one.", "The remaining notes are on the crystal's structure and ground state.", "Spin–orbit coupling takes the ground state's density of states at the Fermi level from 0.28 to 0.46 per eV per atom.", "By the formula's charges, its Ir has four 5d electrons, and in an octahedron spin–orbit coupling usually leaves such an ion with no moment (J = 0). So the real crystal may well have no moments on Ir, and no order of them. In our tests K₂OsBr₆ and Ba₂YIrO₆ kept their moments even with the coupling, though both are really non-magnetic (Warzanowski et al., doi:10.1103/PhysRevB.108.125120, 2023; and Hammerath et al., arXiv:1707.06027, 2017).", "Spin–orbit coupling takes the ground state's largest spin moment from 0.44 to 0.22 μB."]}}